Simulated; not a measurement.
{"formula": "CoSb2O6", "space_group": "P4_2/mnm", "property": "relaxed structure and ground state", "method": {"name": "PBEsol", "program": "dft", "in_general": "The crystal is relaxed with density functional theory in a plane-wave PAW code, using PBEsol, a GGA functional, with spin. DFT starts from a learned potential's guess (PET-MAD or PET-OMat) where that lies near the starting structure, and from the starting structure too where the guess goes far. A few collinear magnetic orders are tried wherever a moment survives, and the relaxation keeps the starting symmetry unless such an order lowers it. All this is at 0 K, for perfectly ordered crystals, without zero-point energy, spin–orbit coupling, a Hubbard U or long-range dispersion forces.", "caveats": ["The ground state's runs didn't search the filling of the open d or f shell, so a state of lower energy, perhaps with a gap, may have been missed."]}, "values": {"volume_Å3_per_atom": 11.32, "density_g_per_cm3": 6.49, "formation_energy_eV_per_atom": -1.297, "band_gap_eV": 0.0, "magnetic_order": "antiferromagnetic", "net_spin_moment_μB_per_formula_unit": 0.0, "largest_atomic_spin_moment_μB": 2.45}, "structure": {"cell": {"a": 4.661, "c": 9.379}, "sites": [["Co", "2a", 0, 0, 0], ["Sb", "4e", 0, 0, 0.3326], ["O", "4f", 0.305, 0.305, 0], ["O", "8j", 0.3049, 0.3049, 0.3313]], "relaxed_in": "PBEsol", "starting_structure": "a measured one from the Crystallography Open Database", "before_relaxation": {"space_group": "P4_2/mnm", "cell": {"a": 4.65, "c": 9.276}, "sites": [["Co", "2a", 0, 0, 0], ["Sb", "4e", 0, 0, 0.3358], ["O", "4f", 0.3082, 0.3082, 0], ["O", "8j", 0.3026, 0.3026, 0.3264]]}}, "measured": ["Measured at an unlisted temperature: a = 4.650 Å and c = 9.276 Å (Reimers et al., Journal of Solid State Chemistry 83, 20, 1989; COD 1530639). The relaxed volume is 1.6% larger. In the measured cell, the relaxed fractional coordinates put every atom within 0.05 Å of its measured place."], "notes_on_the_results": {"notes": ["Relaxed CoSb₂O₆: space group P4_2/mnm, 18 atoms in the primitive cell, 11.32 Å³ per atom, 6.49 g/cm³", "Neighbours: Co has 6 O (2 at 2.01 and 4 at 2.04 Å) [CoO₆ octahedron, angles 78 to 102°]. Sb has 6 O (2 at 2.00, 2 at 2.01 and 2 at 2.03 Å) [SbO₆ octahedron, angles 79 to 101°]. O1 has 1 Co at 2.01 Å and 2 Sb at 2.03 Å. O2 has 2 Sb at 2.00 and 2.01 Å and 1 Co at 2.04 Å. The shortest Co–Sb distance is 3.12 Å and Sb–Sb 3.14 Å.", "Formation energy: −1.297 eV per atom, from ferromagnetic hcp Co (space group P6_3/mmc), rhombohedral Sb (space group R-3m) and O₂ molecules.", "Magnetism: antiferromagnetic, with no net moment. Spins are opposed in half of the Co–Co pairs at 4.66 Å and in half at 5.73 Å. The spins form (100) layers 2.3 Å apart, two up and two down. The moments within atomic spheres, whose radii are about 0.4 of each atom's shortest bond and so grow with it, are Co ±2.45, O1 ±0.05, O2 ±0.05 μB.", "This is the lowest state found from six collinear starts. On the structure relaxed from parallel spins, rougher runs with fewer k-points give the states these energies in meV per Co, by the share of Co–Co pairs that are opposed: this order (half at 4.66 Å and half at 5.73 Å), −8.7; parallel, 0; none at 4.66 Å and half at 5.73 Å, +7.2; all at 4.66 Å and half at 5.73 Å, +11.8. With the full k-points, and relaxed only where that promised a gain, this state lies 10.8 meV per Co below parallel spins. Relaxing this order promised next to no gain, so its structure is the one to which the parallel start relaxed. The list leaves out further states, from +13.3 up.", "Band gap (PBEsol): none, or under 0.05 eV, as the valence and conduction bands touch or nearly do. The density of states at the Fermi level, averaged over about 0.1 eV, is 0.17 per eV per atom."]}, "run_times": {"this_calculation": ["PBEsol single point, 8 runs: from 10 s (18 atoms, 100 k-points, spin-polarised, light settings) to 32 s (18 atoms, 512 k-points) on 4 vCPUs, summing to 2.3 min.", "PBEsol single point, 7 runs (spin-polarised): from 14 s (36 atoms, 64 k-points, light settings) to 3.6 min (36 atoms, 256 k-points) on 16 vCPUs, summing to 6.1 min.", "PBEsol relaxation, 2 runs (18 atoms, 192 k-points): 9 s (7 steps) and 53 s (spin-polarised, 6 steps) on 16 vCPUs.", "PBEsol single point with band energies, 3 runs (36 atoms, 256 k-points, spin-polarised): from 53 s (bands at 37 k-points) to 6.0 min (bands at 129 k-points) on 16 vCPUs, summing to 8.3 min.", "Together these used 4.3 vCPU-hours."]}}